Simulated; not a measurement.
{"case": "P in place of Ge at the interface of GeO₂ on Ge(001)", "method": "The results below are calculated by density functional theory, and not measured. Each follows the name of its functional. The learned potential PET-MAD relaxed 279 starting structures. From its lowest, undistorted sites and displacements of the best, r²SCAN in our DFT code (PAW, 500 eV, Gaussian smearing of 0.1 eV) relaxed 25 to 0.02 eV/Å on a shifted 3×3 k-mesh, and gave the listed sites' values on 5×5. The slab has a dipole correction. Its two ends are held, at the distance that PET-MAD's relaxation or else the clean cell gave, unless r²SCAN's stress across it was over 0.3 GPa and so reset that. HSE06, also in our DFT code, ran on the whole cell at r²SCAN's structures. Its value is its difference from r²SCAN on 2×2, added to r²SCAN's. Taking that on 2×2 with another shift instead moves the energies and shifts that are given by up to 0.01 eV. A site has spin only where a moment is given, but HSE06 also allows it on the others that have no wide gap. Nothing has spin–orbit coupling.", "check_against_measurements": "This method failed its check against measurements: at Si/SiO₂, r²SCAN missed six segregation energies from silicon's interior by 0.46 eV (root mean square), binding all five donors and acceptors 0.4 to 0.5 eV too weakly, and HSE06 did no better. Four energies that involve the oxide's interior put the dopant 2.5 to 4.6 eV too high there, and five potential steps missed measured changes in the band offset, mostly at unknown densities of dopant, by 1.06 eV, against 0.64 eV for guessing no change. No measurement tested the offsets themselves, which site is lowest, or any interface but SiO₂ on Si and on SiC.", "numerical_checks": "In 13 cases at insulators, r²SCAN single points in VASP came within 0.06 eV of our DFT code's for one segregation energy each and any shift, and a finer k-mesh moved those by up to 0.03 eV. A longer search found one lower site for that energy, of N by 0.18 eV, and a form of Se in Si that only a dense sheet can take.", "limits": "This is one ordered interface at 0 K, with one dopant atom in each cell. It has no steps, dislocations, vacancies, clusters or second phases, which can dominate a real sample, and nothing tests whether so much of the dopant would dissolve.", "interface": "Calculated figures here are r²SCAN's, unless another method is named. The slab has 30 Å of Ge(001), at r²SCAN's lattice constant (a = 5.676 Å), under 17 Å of GeO₂. The oxide is one small network of GeO₄ tetrahedra, of about 3.6 g/cm³ on average, which stands in for the glass but repeats with the cell. The middle of its widest cage is about 2.9 Å from the nearest atom. No bond dangles, and hydrogen closes both outer faces. The cell has four Ge atoms that bond both to O and to the semiconductor, with which they are counted. They lie in one plane, and each has two O neighbours. Two O atoms each bridge two of them. It is from 96 networks that were annealed by switching bonds under a model of springs. Of the denser ones, the learned potential PET-MAD picked and annealed four of low energy, and r²SCAN's energies chose among those. A real interface has many local structures, and this is only one. It was relaxed in r²SCAN with its top free, and its outer atoms at both ends are held from then on. Two dozen coolings of 3 ps with PET-MAD, which began at 700 to 1900 K, all returned to it.", "definitions": "The segregation energy is that of the cell with P on the lowest site found at the interface, less that with it on the lowest found in one side's interior, both in place of Ge. It is negative where the dopant prefers the interface, which reaches from about 3.6 Å under the boundary to 3.5 Å over it. The boundary is the height at which Ge, below, meets GeO₂. The energies in sites count from that lowest site at the interface. Every cell is neutral and has one dopant, so in an interior too the dopants form a sheet. Its carriers can pass to the other side, 1 to 2 nm away, so that reference isn't a bulk crystal's at a set Fermi level. The shift, or potential step, is the rise that the dopant gives to the bands of GeO₂ against those of Ge, from the electrostatic potential at each side's deep atoms. P was also tried in place of O or as an interstitial, with DFT only where the potential put that near the lowest. Sites that replace different atoms are compared at the chemical potentials that the crystals Ge and GeO₂ set, which is the oxygen-poor limit, with silica or germania in the quartz form.", "warnings": ["There is no value at a lower density, so how far the results are from a lone dopant's is untested.", "Some of these results are doubtful; see the notes after them."], "dopant_density_in_1e14_per_cm2": 1.55, "segregation_energy_eV": {"from the interior of Ge": {"r2SCAN": -1.53, "HSE06": -1.65}, "from the interior of GeO₂": {"r2SCAN": null, "HSE06": null}}, "potential_step_eV": {"r2SCAN": -1.23, "HSE06": -1.29}, "lowest_site_at_the_interface": {"relaxed_in": "r2SCAN", "place": "the interface", "sort": "in place of Ge", "height_over_the_boundary_A": 2.6, "neighbours": "4 O at 1.49 to 1.57 Å", "replaces_atom": 105, "largest_move_of_another_atom_A": 0.7, "moment_muB": {"r2SCAN": 1.0}}, "partition_energy_eV": {"inside GeO₂ less inside Ge": {"r2SCAN": null, "HSE06": null}}, "sites": [{"relaxed_in": "r2SCAN", "place": "the interior of Ge", "sort": "in place of Ge", "height_over_the_boundary_A": -13.3, "neighbours": "4 Ge at 2.45 Å", "replaces_atom": 37, "counts_as_the_interface": false, "energy_eV": {"r2SCAN": 1.53, "HSE06": 1.65}}, {"relaxed_in": "r2SCAN", "place": "the sixth atomic layer of Ge", "sort": "in place of Ge", "height_over_the_boundary_A": -7.6, "neighbours": "4 Ge at 2.43 to 2.46 Å", "replaces_atom": 22, "counts_as_the_interface": false, "energy_eV": {"r2SCAN": 1.54}, "raises_the_upper_ends_levels_against_the_lowers_by_eV": {"r2SCAN": -0.19}}, {"relaxed_in": "r2SCAN", "place": "the third atomic layer of Ge", "sort": "in place of Ge", "height_over_the_boundary_A": -3.4, "neighbours": "4 Ge at 2.38 to 2.49 Å", "replaces_atom": 11, "counts_as_the_interface": true, "energy_eV": {"r2SCAN": 1.56}, "potential_step_eV": {"r2SCAN": -0.35}}, {"relaxed_in": "r2SCAN", "place": "the first atomic layer of Ge", "sort": "in place of Ge", "height_over_the_boundary_A": -0.7, "neighbours": "2 O at 1.58 to 1.59 Å and 2 Ge at 2.35 to 2.40 Å", "replaces_atom": 2, "counts_as_the_interface": true, "energy_eV": {"r2SCAN": 1.15}, "potential_step_eV": {"r2SCAN": -0.88}}, {"relaxed_in": "r2SCAN", "place": "the interface", "sort": "in place of Ge", "height_over_the_boundary_A": 2.4, "neighbours": "4 O at 1.52 to 1.55 Å", "replaces_atom": 114, "counts_as_the_interface": true, "energy_eV": {"r2SCAN": 0.13}, "potential_step_eV": {"r2SCAN": null}}, {"relaxed_in": "r2SCAN", "place": "the interface", "sort": "in place of Ge", "height_over_the_boundary_A": 2.6, "neighbours": "4 O at 1.52 to 1.55 Å", "replaces_atom": 103, "counts_as_the_interface": true, "energy_eV": {"r2SCAN": 0.24}, "potential_step_eV": {"r2SCAN": null}}, {"relaxed_in": "r2SCAN", "place": "the interface", "sort": "in place of Ge", "height_over_the_boundary_A": 2.6, "neighbours": "4 O at 1.49 to 1.57 Å", "replaces_atom": 105, "largest_move_of_another_atom_A": 0.7, "moment_muB": {"r2SCAN": 1.0}, "counts_as_the_interface": true, "energy_eV": {"r2SCAN": 0.0, "HSE06": 0.0}, "potential_step_eV": {"r2SCAN": -1.23, "HSE06": -1.29}}, {"relaxed_in": "r2SCAN", "place": "the interface", "sort": "in place of Ge", "height_over_the_boundary_A": 2.8, "neighbours": "4 O at 1.49 to 1.56 Å", "replaces_atom": 106, "largest_move_of_another_atom_A": 1.1, "moment_muB": {"r2SCAN": 1.0}, "counts_as_the_interface": true, "energy_eV": {"r2SCAN": 0.09, "HSE06": 0.04}, "potential_step_eV": {"r2SCAN": -1.37, "HSE06": -1.43}}, {"relaxed_in": "r2SCAN", "place": "the interior of GeO₂", "sort": "in place of Ge", "height_over_the_boundary_A": 6.7, "neighbours": "4 O at 1.53 to 1.54 Å", "replaces_atom": 99, "counts_as_the_interface": false, "energy_eV": {"r2SCAN": 0.56}, "raises_the_upper_ends_levels_against_the_lowers_by_eV": {"r2SCAN": -1.32}}, {"relaxed_in": "r2SCAN", "place": "the interior of GeO₂", "sort": "in place of Ge", "height_over_the_boundary_A": 7.7, "neighbours": "4 O at 1.54 to 1.55 Å", "replaces_atom": 97, "counts_as_the_interface": false, "energy_eV": {"r2SCAN": 0.54}, "raises_the_upper_ends_levels_against_the_lowers_by_eV": {"r2SCAN": -1.53}}], "change_in_an_electrons_potential_energy": {"about": "In r²SCAN, with the dopant on that lowest site: the median over the other atoms in slices of 4 Å, against the deep atoms of Ge.", "height_over_the_boundary_A": [-30, -26, -22, -18, -14, -10, -6, -2, 2, 6, 10, 14, 16], "eV": [0.0, 0.0, 0.0, 0.0, 0.0, 0.0, -0.01, -0.03, -1.0, -1.22, -1.23, -1.24, -1.24]}, "why_null": ["For r²SCAN's segregation energy from GeO₂, HSE06's segregation energy from GeO₂, r²SCAN's partition energy and HSE06's partition energy: inside GeO₂ the dopant trades charge with Ge, so that its energy there is largely that of charging the slab, and depends on its depth.", "For a shift in sites: the doped cell has a partly filled band or bent bands, so that the shift depends on where it's read."], "structures": {"about": "Cartesian positions in Å, both relaxed in r²SCAN. The doped one has the lowest site at the interface, and began from PET-MAD's relaxed structure. Atoms count from 1.", "cell": [[8.0271, 0.0, 0.0], [0.0, 8.0271, 0.0], [0.0, 0.0, 61.9253]], "boundary_z": 37.73, "held_atoms": [81, 82, 83, 84, 85, 86, 87, 88, 89, 90, 91, 92, 93, 94, 95, 96, 104, 108, 113, 118, 119, 120, 121, 123, 129, 133, 139, 144], "clean": ["Ge 3.876 1.667 37.142", "Ge 4.126 6.406 37.097", "Ge 8.001 2.285 37.131", "Ge 0.034 5.613 37.296", "Ge 5.948 2.057 35.851", "Ge 6.129 6.059 35.801", "Ge 1.938 1.941 35.719", "Ge 2.028 5.996 35.889", "Ge 5.991 4.042 34.399", "Ge 6.077 0.048 34.403", "Ge 1.945 7.948 34.366", "Ge 2.034 4.014 34.407", "Ge 4.010 4.025 32.954", "Ge 4.020 8.002 33.017", "Ge 8.015 0.002 32.912", "Ge 0.000 4.018 33.002", "Ge 4.016 1.987 31.580", "Ge 4.012 6.030 31.547", "Ge 0.015 2.031 31.545", "Ge 8.003 6.001 31.542", "Ge 6.019 2.004 30.143", "Ge 6.008 6.009 30.115", "Ge 2.022 2.011 30.133", "Ge 1.997 6.024 30.135", "Ge 6.009 4.001 28.705", "Ge 6.021 8.028 28.713", "Ge 2.003 0.003 28.713", "Ge 2.014 4.017 28.712", "Ge 4.010 4.012 27.280", "Ge 4.012 0.000 27.293", "Ge -0.001 0.002 27.289", "Ge 0.000 4.008 27.296", "Ge 4.009 2.003 25.865", "Ge 4.014 6.023 25.867", "Ge -0.001 2.007 25.868", "Ge -0.001 6.017 25.874", "Ge 6.018 2.006 24.447", "Ge 6.022 6.020 24.448", "Ge 2.004 2.004 24.444", "Ge 2.005 6.019 24.449", "Ge 6.019 4.013 23.027", "Ge 6.021 8.027 23.026", "Ge 2.004 8.024 23.025", "Ge 2.006 4.013 23.026", "Ge 4.013 4.013 21.605", "Ge 4.013 8.025 21.606", "Ge -0.001 8.026 21.603", "Ge -0.001 4.013 21.605", "Ge 4.013 2.006 20.185", "Ge 4.013 6.020 20.183", "Ge -0.001 2.007 20.183", "Ge 8.026 6.019 20.183", "Ge 6.019 2.006 18.763", "Ge 6.019 6.019 18.762", "Ge 2.006 2.006 18.763", "Ge 2.006 6.020 18.762", "Ge 6.019 4.013 17.341", "Ge 6.020 8.027 17.341", "Ge 2.006 8.027 17.341", "Ge 2.006 4.013 17.341", "Ge 4.013 4.013 15.920", "Ge 4.013 8.027 15.920", "Ge -0.001 8.027 15.920", "Ge -0.001 4.013 15.921", "Ge 4.013 2.006 14.499", "Ge 4.013 6.020 14.500", "Ge 0.000 2.006 14.500", "Ge 0.000 6.020 14.500", "Ge 6.020 2.007 13.079", "Ge 6.020 6.020 13.079", "Ge 2.006 2.006 13.079", "Ge 2.006 6.020 13.079", "Ge 6.020 4.013 11.660", "Ge 6.020 8.027 11.660", "Ge 2.006 8.027 11.660", "Ge 2.006 4.013 11.660", "Ge 4.013 4.014 10.243", "Ge 4.013 8.027 10.243", "Ge 0.000 8.027 10.243", "Ge 0.000 4.014 10.243", "Ge 4.014 2.007 8.832", "Ge 4.014 6.020 8.832", "Ge 0.000 2.007 8.832", "Ge 0.000 6.020 8.832", "Ge 6.020 2.007 7.413", "Ge 6.020 6.020 7.413", "Ge 2.007 2.007 7.413", "Ge 2.007 6.020 7.413", "H 6.020 0.818 6.450", "H 6.020 3.196 6.450", "H 6.020 7.209 6.450", "H 6.020 4.831 6.450", "H 2.007 3.196 6.450", "H 2.007 0.818 6.450", "H 2.007 4.831 6.450", "H 2.007 7.209 6.450", "Ge 7.609 3.273 45.441", "Ge 7.651 6.849 49.259", "Ge 2.911 5.991 44.554", "Ge 0.466 4.006 48.285", "Ge 5.401 6.855 42.627", "Ge 3.297 4.952 49.838", "Ge 0.066 1.557 40.269", "Ge 3.054 3.064 53.913", "Ge 3.123 2.683 40.228", "Ge 0.782 6.549 40.362", "Ge 4.555 3.176 44.752", "Ge 0.367 4.806 53.987", "Ge 4.250 2.291 51.121", "Ge 4.688 7.816 49.187", "Ge 3.561 0.571 46.463", "Ge 5.453 1.869 42.007", "Ge 6.067 2.461 53.647", "Ge 3.937 5.746 40.140", "Ge 0.491 1.130 47.338", "Ge 0.096 5.277 43.200", "Ge 1.565 6.677 51.797", "H 2.090 7.804 52.651", "H 7.842 5.519 55.205", "H 6.179 1.213 54.505", "H 2.640 1.928 54.836", "O 0.214 0.012 41.078", "O 2.084 4.485 54.239", "O 0.081 3.915 37.808", "O 5.901 0.467 42.928", "O 3.892 6.291 48.899", "O 3.800 0.832 50.270", "O 2.076 4.175 48.887", "O 4.747 3.518 54.183", "O 7.968 1.583 45.735", "O 0.983 7.268 50.255", "O 1.238 6.215 44.125", "O 2.914 2.523 52.240", "O 0.085 3.632 43.806", "O 3.264 4.327 44.952", "O 0.445 5.264 41.492", "O 4.891 0.520 47.606", "O 5.910 3.576 45.775", "O 7.617 3.261 53.725", "O 7.942 7.558 47.687", "O 6.222 7.536 49.966", "O 5.136 3.178 43.106", "O 3.247 6.970 45.942", "O 0.230 5.807 52.554", "O 3.607 4.218 40.905", "O 7.422 5.123 49.091", "O 5.304 6.522 40.910", "O 7.964 2.341 48.502", "O 3.911 1.587 45.096", "O 7.930 6.376 38.868", "O 4.044 0.023 37.779", "O 3.775 6.534 43.144", "O 2.827 5.510 51.426", "O 2.232 1.192 47.402", "O 4.482 3.691 50.098", "O 4.445 5.407 38.508", "O 6.523 5.891 43.533", "O 0.478 4.294 46.552", "O 6.700 2.394 40.900", "O 3.469 2.679 38.524", "O 1.435 2.569 40.591", "O 7.966 1.238 38.552", "O 2.489 6.723 40.036", "O 4.019 1.459 41.088", "O 5.752 2.023 51.978"], "doped": ["Ge 4.154 1.722 37.392", "Ge 4.153 6.403 37.075", "Ge 8.180 2.306 37.111", "Ge 0.091 5.616 37.238", "Ge 6.128 1.983 35.811", "Ge 6.176 6.017 35.782", "Ge 2.226 1.968 35.846", "Ge 2.090 6.030 35.830", "Ge 6.107 3.986 34.388", "Ge 6.209 0.000 34.364", "Ge 2.068 8.027 34.387", "Ge 2.150 3.987 34.428", "Ge 4.117 4.012 32.954", "Ge 4.129 7.998 33.013", "Ge 8.157 -0.017 32.894", "Ge 0.123 4.003 33.001", "Ge 4.114 1.979 31.569", "Ge 4.122 6.020 31.545", "Ge 0.110 2.018 31.538", "Ge 8.149 5.981 31.527", "Ge 6.116 1.999 30.132", "Ge 6.127 6.003 30.121", "Ge 2.117 1.998 30.122", "Ge 2.123 6.003 30.107", "Ge 6.107 3.999 28.697", "Ge 6.118 8.017 28.707", "Ge 2.101 -0.009 28.698", "Ge 2.116 3.997 28.690", "Ge 4.110 4.000 27.261", "Ge 4.109 -0.009 27.279", "Ge 0.091 -0.008 27.277", "Ge 0.093 4.000 27.282", "Ge 4.100 1.992 25.846", "Ge 4.097 6.014 25.851", "Ge 0.083 1.997 25.853", "Ge 0.081 6.009 25.858", "Ge 6.103 1.996 24.425", "Ge 6.101 6.012 24.429", "Ge 2.086 1.996 24.429", "Ge 2.084 6.012 24.432", "Ge 6.090 4.006 23.006", "Ge 6.093 8.017 23.004", "Ge 2.074 8.018 23.006", "Ge 2.076 4.005 23.008", "Ge 4.079 4.007 21.584", "Ge 4.080 8.019 21.584", "Ge 0.067 8.019 21.580", "Ge 0.067 4.007 21.583", "Ge 4.069 2.000 20.161", "Ge 4.069 6.013 20.160", "Ge 0.056 2.001 20.159", "Ge 8.084 6.012 20.158", "Ge 6.073 2.001 18.737", "Ge 6.073 6.014 18.737", "Ge 2.060 2.001 18.737", "Ge 2.060 6.014 18.736", "Ge 6.063 4.008 17.314", "Ge 6.063 8.022 17.314", "Ge 2.050 8.022 17.314", "Ge 2.050 4.008 17.314", "Ge 4.053 4.009 15.891", "Ge 4.053 8.023 15.891", "Ge 0.039 8.023 15.892", "Ge 0.039 4.009 15.891", "Ge 4.043 2.003 14.469", "Ge 4.043 6.017 14.469", "Ge 0.029 2.003 14.469", "Ge 0.029 6.017 14.469", "Ge 6.046 2.004 13.047", "Ge 6.046 6.018 13.047", "Ge 2.033 2.004 13.047", "Ge 2.033 6.018 13.047", "Ge 6.037 4.012 11.626", "Ge 6.037 8.025 11.626", "Ge 2.023 8.025 11.626", "Ge 2.023 4.012 11.626", "Ge 4.027 4.013 10.207", "Ge 4.027 8.027 10.207", "Ge 0.013 8.027 10.207", "Ge 0.013 4.013 10.207", "Ge 4.014 2.007 8.794", "Ge 4.014 6.020 8.794", "Ge 0.000 2.007 8.794", "Ge 0.000 6.020 8.794", "Ge 6.020 2.007 7.375", "Ge 6.020 6.020 7.375", "Ge 2.007 2.007 7.375", "Ge 2.007 6.020 7.375", "H 6.020 0.818 6.412", "H 6.020 3.196 6.412", "H 6.020 7.209 6.412", "H 6.020 4.831 6.412", "H 2.007 3.196 6.412", "H 2.007 0.818 6.412", "H 2.007 4.831 6.412", "H 2.007 7.209 6.412", "Ge 7.492 3.313 45.443", "Ge 7.626 6.880 49.261", "Ge 2.764 5.989 44.563", "Ge 0.419 4.032 48.280", "Ge 5.217 6.810 42.564", "Ge 3.269 4.951 49.811", "Ge -0.042 1.577 40.316", "Ge 3.054 3.064 53.913", "P 2.773 2.715 40.371", "Ge 0.640 6.576 40.341", "Ge 4.434 3.202 44.750", "Ge 0.367 4.806 53.987", "Ge 4.242 2.295 51.113", "Ge 4.653 7.826 49.165", "Ge 3.484 0.581 46.443", "Ge 5.269 1.944 41.958", "Ge 6.067 2.461 53.647", "Ge 3.729 5.669 40.068", "Ge 0.425 1.166 47.327", "Ge -0.050 5.319 43.185", "Ge 1.553 6.686 51.789", "H 2.090 7.804 52.651", "H 7.842 5.519 55.205", "H 6.179 1.213 54.505", "H 2.640 1.928 54.836", "O 0.040 0.014 41.100", "O 2.084 4.485 54.239", "O 0.138 3.941 37.818", "O 5.609 0.466 42.777", "O 3.875 6.292 48.882", "O 3.775 0.840 50.260", "O 2.048 4.203 48.834", "O 4.747 3.518 54.183", "O 7.859 1.623 45.740", "O 0.951 7.305 50.265", "O 1.091 6.226 44.148", "O 2.914 2.523 52.240", "O -0.072 3.673 43.799", "O 3.124 4.326 44.977", "O 0.286 5.284 41.479", "O 4.822 0.526 47.577", "O 5.790 3.611 45.766", "O 7.617 3.261 53.725", "O 7.911 7.583 47.684", "O 6.190 7.574 49.946", "O 4.988 3.232 43.087", "O 3.136 6.984 45.933", "O 0.230 5.807 52.554", "O 3.227 4.127 40.850", "O 7.401 5.152 49.116", "O 5.139 6.297 40.895", "O 7.916 2.369 48.507", "O 3.844 1.588 45.070", "O 7.882 6.410 38.816", "O 4.134 -0.031 37.865", "O 3.612 6.483 43.131", "O 2.799 5.509 51.397", "O 2.167 1.245 47.367", "O 4.450 3.686 50.073", "O 4.197 5.256 38.466", "O 6.394 5.978 43.529", "O 0.369 4.331 46.551", "O 6.548 2.416 40.877", "O 2.759 2.513 38.898", "O 1.358 2.488 40.982", "O 8.023 1.331 38.620", "O 2.377 6.751 40.178", "O 3.741 1.710 41.080", "O 5.746 2.036 51.972"]}, "notes_on_the_results": {"warnings": ["In r²SCAN a site at the interface is only 0.09 eV over the interface's lowest and gives a shift of −1.37 eV, so the shift hangs on which is taken."]}, "run_times": ["r²SCAN relaxation in our DFT code, 11 runs (165 atoms): 364 to 695 s each on 16 vCPUs (AMD EPYC).", "search of the dopant's sites with the learned potential PET-MAD (165 atoms): 695 s on 16 vCPUs (AMD EPYC).", "r²SCAN relaxation in our DFT code, 20 runs (165 atoms): 652 to 3,352 s each on 32 vCPUs (AMD EPYC).", "r²SCAN single point in our DFT code, 3 runs (165 atoms): 420 to 927 s each on 60 vCPUs (AMD EPYC, Intel Xeon).", "r²SCAN single point in our DFT code, 17 runs (165 atoms): 90 to 760 s each on 16 vCPUs (AMD EPYC).", "r²SCAN single point in our DFT code, 3 runs (165 atoms): 210 to 271 s each on 32 vCPUs (AMD EPYC).", "HSE06 single point in our DFT code, 2 runs (165 atoms): 146 to 147 s each on 32 vCPUs (AMD EPYC).", "HSE06 single point in our DFT code, 6 runs (165 atoms): 187 to 792 s each on 60 vCPUs (AMD EPYC, Intel Xeon).", "r²SCAN band edges of a bulk crystal in our DFT code, 2 runs (2 atoms): 4 to 6 s each on 16 vCPUs (AMD EPYC).", "HSE06 band edges of a bulk crystal in our DFT code (2 atoms): 6 s on 16 vCPUs (AMD EPYC)."]}